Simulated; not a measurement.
{"formula": "CuInZrSeS2", "space_group": "Cmcm", "property": "orbital make-up of the electronic states", "method": {"name": "r²SCAN, with Löwdin's projections of the states", "program": "our DFT code", "known_error": "In our tests on 61 crystals, our DFT code and VASP agreed within 0.05 eV on a centre and 1 point on a share nine times in ten, but another choice of orbitals often changes a share by 10 to 60% of itself, and typically moves a centre by 0.1 eV, or by 0.3 for an early metal's d and 0.7 for a metal's p."}, "notes": ["Our DFT code projects the states on free atoms' orbitals, made orthogonal by Löwdin's method, and our own script averages over energy, so counts and shares are approximate.", "A shell's centre is the mean energy of the middle 80% of its filled states, over all its element's atoms, and its marks are the means around their 10% and 90% points. Its count includes its share of the bonds, so a formally empty shell has one too.", "Energies are from the valence-band top, and states are counted down to −12 eV, or −17 for In 5s, In 5p, Zr 4d, Se 4p and S 3p. A shell may have gaps between its marks, so its centre is a mean and needn't be a level. Weight in a distant band can pull a mark far out, and the centre too.", "The shares of the highest filled and the lowest empty state are means over any states that are degenerate with them. Those within 0.3 eV can differ, since a flatter band nearby can outweigh that state.", "The rest of the states lies in shells that aren't named, such as most elements' outer s, or in no orbital, as between the atoms. Most metals' empty p shells aren't projected on, so their neighbours' counts and shares take in part of that weight.", "These states are calculated without spin–orbit coupling, which would split In 5p and Se 4p.", "The remaining notes are on the crystal's structure and ground state.", "r²SCAN puts Cu's and Ag's filled d levels too high, so such a compound's gap is typically 0.6 to 1.1 eV too narrow, and can close."], "values": {"filled_shells": {"Cu 3d": {"electrons_per_atom": 9.6, "centre_eV": -2.64, "lower_mark_eV": -4.2, "upper_mark_eV": -1.2}, "In 5s": {"electrons_per_atom": 1.8, "centre_eV": -3.34, "lower_mark_eV": -6.1, "upper_mark_eV": -0.8}, "In 5p": {"electrons_per_atom": 0.9, "centre_eV": null, "lower_mark_eV": null, "upper_mark_eV": -1.7}, "Zr 4d": {"electrons_per_atom": 2.7, "centre_eV": null, "lower_mark_eV": null, "upper_mark_eV": -1.3}, "Se 4p": {"electrons_per_atom": 4.7, "centre_eV": -3.42, "lower_mark_eV": -5.5, "upper_mark_eV": -0.8}, "S 3p": {"electrons_per_atom": 4.7, "centre_eV": -3.48, "lower_mark_eV": -5.3, "upper_mark_eV": -1.3}}, "shares_within_0.3_eV_of_the_valence_band_top_percent": {"Se 4p": 34, "S 3p": 22, "Cu 3d": 20, "In 5s": 12, "Zr 4d": 7, "In 5p": 1, "the rest": 3}, "shares_within_0.3_eV_of_the_conduction_band_bottom_percent": {"Zr 4d": 72, "S 3p": 11, "In 5p": 6, "Se 4p": 2, "Cu 3d": 2, "In 5s": 1, "the rest": 7}, "shares_of_the_highest_filled_state_percent": {"Se 4p": 56, "Cu 3d": 27, "S 3p": 16, "the rest": 1}, "shares_of_the_lowest_empty_state_percent": {"Zr 4d": 80, "S 3p": 7, "In 5p": 6, "Cu 3d": 1, "the rest": 5}}, "structure": {"cell": {"a": 3.74, "b": 14.302, "c": 10.024}, "sites": [["Cu", "4c", 0, 0.464, 0.25], ["In", "4c", 0, 0.7577, 0.25], ["Zr", "4a", 0, 0, 0], ["Se", "4c", 0, 0.0745, 0.25], ["S", "8f", 0, 0.3806, 0.0572]], "relaxed_in": "r²SCAN", "starting_structure": "a calculated one from the Open Quantum Materials Database"}, "ground_state": {"method": "r²SCAN", "program": "our DFT code", "energy_above_hull_meV_per_atom": 82, "magnetic_order": "none"}, "notes_on_the_results": {"notes": ["Part of In 5p lies far down, among the s bands, which pull its lower mark down to −13.4 eV, and can pull its centre too, which comes out at −5.61 eV, so neither is given as a value.", "Part of Zr 4d lies far down, among the s bands, which pull its lower mark down to −10.0 eV, and can pull its centre too, which comes out at −3.78 eV, so neither is given as a value."]}, "run_times": {"this_property": ["Our DFT code, r²SCAN single point with density of states (12 atoms, 192 k-points, 1,350-point k-mesh for the density of states): 34 s on 16 vCPUs (AMD EPYC)."]}}